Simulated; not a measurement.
{"formula": "Fr2RbLaF6", "space_group": "Fm-3m", "property": "spin–orbit splittings at the band edges", "method": {"name": "r²SCAN with spin–orbit coupling", "program": "dft", "known_error": "In our tests on 11 semiconductors with no atom heavier than tellurium, r²SCAN's split-off energies were typically 5% under the measured ones (in Carrier and Wei, arXiv:cond-mat/0403409), while its gaps are usually too narrow, and its spin splittings have had only one test against measurement (Sakano et al., arXiv:1205.3005)."}, "notes": ["The bands, and so the gap, were made self-consistent with spin–orbit coupling, with no atom moved.", "The crystal has an inversion, which with time reversal keeps every level twofold, so no band's spins are split.", "The remaining notes are on the crystal's structure and ground state.", "Nearly all the compounds of Fr from which the hull is built are copies of like elements' compounds, so a missing competing phase is likelier than usual.", "The gap of a halide in r²SCAN is typically 25 to 35% too narrow, by our tests."], "values": {"r²SCAN_gap_without_the_coupling_eV": 6.26, "r²SCAN_gap_with_the_coupling_eV": 6.16, "valence_top_at": "Γ", "conduction_bottom_at": "Γ", "valence_split_off_energy_eV": 0.29, "valence_spin_splitting_meV": 0, "valence_spin_splitting_coefficient_α_eV_Å": 0, "conduction_spin_splitting_meV": 0, "conduction_spin_splitting_coefficient_α_eV_Å": 0}, "structure": {"cell": {"a": 9.98}, "sites": [["Fr", "8c", 0.25, 0.25, 0.25], ["Rb", "4a", 0, 0, 0], ["La", "4b", 0.5, 0.5, 0.5], ["F", "24e", 0.2681, 0, 0]], "relaxed_in": "r²SCAN", "starting_structure": "a guess, made by putting other elements into another crystal's structure, with its cell estimated from like compounds, by learned potentials and a fit to DFT's volumes"}, "ground_state": {"method": "r²SCAN", "program": "dft", "energy_above_hull_meV_per_atom": 32, "magnetic_order": "none"}, "notes_on_the_results": {"notes": ["Without the coupling, the valence edge at Γ is a threefold level. With it, the edge there is fourfold, counting spins, and a twofold level lies 294 meV lower, which is the split-off energy.", "Without the coupling, the conduction edge isn't a threefold level that lies clear of the other bands, so it gets no split-off energy."]}, "run_times": {"this_property": ["r²SCAN+SOC single point with band energies (10 atoms, 4×4×4 k-mesh, with a search for the band edges over many further k-points): 27 s on 16 vCPUs (AMD EPYC)."]}}